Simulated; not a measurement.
{"reaction": "GeH2 → GeH + H", "what": "Loss of H from germylene as a radical, in the gas", "about": "Each species is calculated as one uncharged molecule in vacuum, in its lowest form found, whatever its form in a real solid, liquid or vapour. Molecules are chosen to fill series, and some have never been made.", "series": ["Loss of H from MH2 as a radical, in the gas", "Loss of X from GeX2 as a radical, in the gas", "Loss of H from GeHₙ as a radical, in the gas"], "method": {"program": "The DFT code, in Gaussian basis sets, with all electrons and scalar relativity (X2C).", "structures": "Shapes, conformers and spins were searched with the learned potential OrbMol-v2. The lowest few of each spin were then relaxed in PBE0-D3(BJ), which also gave the harmonic vibrations. That used x2c-TZVPPall on C and H, and the energies' basis on other atoms.", "energies": "Single points on those structures, each with a search for lower electronic states, in x2c-TZVPPall (quadruple zeta from K on) with added diffuse functions, and with no counterpoise correction. Open shells are unrestricted, and so is a singlet where that lowers it. Each species has the spin that is lowest in ωB97M-V, which is the main method. ωB97M(2) is a double hybrid.", "CCSD(T)": "On restricted Hartree–Fock orbitals, in x2c-TZVPPall, plus MP2's change on going to x2c-QZVPPall with added diffuse functions. Hf to Hg instead have cc-pwCVTZ-PP and cc-pwCVQZ-PP, with core potentials. The valence is correlated, with any shells just under it, and the rest is frozen. It isn't extrapolated to a complete basis.", "thermal_terms": "An ideal gas at 1 bar, of rigid rotors with PBE0-D3(BJ)'s unscaled harmonic vibrations. The entropy of modes under about 100 cm⁻¹ is damped by Grimme's formula. Only one conformer counts, so entropies and free energies of floppy molecules are rough. All the methods share these terms, and the spin–orbit shift.", "charges_and_bond_orders": "Intrinsic charges and spin populations come from the DFT code's own form of intrinsic atomic orbitals, and bond orders are Wiberg–Mayer indices in similar orbitals.", "spin_orbit_coupling": "Only degenerate radicals' first-order lowering is counted, from their PBE0 orbitals, or for a free atom from the DFT code's built-in PBE atom."}, "check_against_measurements": "On 36 measured main-group bond enthalpies (nearly all to H, halogens or alkyls, and none of them to Ga or In), ωB97M-V is off by a mean of 10 kJ/mol (3.1%), and passes the marks that were set beforehand. Its changes between like molecules are 18% off, and 40 of the 40 clear ones have the right sign. The other methods' mean errors are PBE0-D3(BJ) 4.7% on 39, r²SCAN-D4 5.4% on 39, ωB97M(2) 3.3%, CCSD(T) 3.3% on 38. Cases that the two ωB97M functionals were probably fitted to don't count for those.", "check_of_the_search": "Of 139 random reactions that were searched again, with 2.5 times the effort and other random starts, 0 of 263 species and 2 of 32 saddles came out over 4 kJ/mol lower. The largest fall in a barrier was 41 kJ/mol (13%). The reaction enthalpies moved by a mean of 0.1 kJ/mol (0.04%). That leaves out 1 whose repeat hadn't ended.", "products_less_reactants": {"enthalpy_at_298_K_kJ_per_mol": {"ωB97M-V": 286.2, "PBE0-D3(BJ)": 277.9, "r²SCAN-D4": 281.8, "ωB97M(2)": 288.3, "CCSD(T)": 288.0}, "agreement": "The 5 values agree on its sign. They span 10 kJ/mol, or 4% of ωB97M-V's.", "its_parts_kJ_per_mol": {"ωB97M-V electronic energy": 303.8, "spin–orbit shift": -5.4, "PBE0-D3(BJ) zero-point energy": -17.2, "heating to 298 K": 5.0}, "PBE0-D3(BJ)_entropy_at_298_K_J_per_mol_K": 100, "ωB97M-V_Gibbs_energy_at_1_bar_kJ_per_mol": {"298 K": 256, "500 K": 235, "700 K": 213}, "D3(BJ)_dispersion's_part_of_PBE0's_value_kJ_per_mol": 1.0}, "the_broken_bond_in_PBE0-D3(BJ)": {"ligand": "H", "distances_Å": {"Ge–H": 1.589}, "bond_order": 0.99, "relaxed_force_constant_N_per_m": 214, "ligand's_intrinsic_charge_e": -0.1, "ligand's_Bader_charge_e": -0.4, "electronic_energy_to_part_the_unrelaxed_fragments_kJ_per_mol": 295, "their_relaxation_afterwards_kJ_per_mol": {"the rest": 0, "the ligand": 0}}, "ceilings_on_the_rate": {"method": "A rough ceiling, as no path was searched: the equilibrium constant, times the rate at which the two products would rejoin if every collision of hard spheres 5 Å across did so, and at most kT/h. A barrier to rejoining, a change of spin or the need to line up makes the real rate lower, perhaps by powers of ten. It's the forward rate alone, in the high-pressure limit, so a small molecule at a reactor's pressure can be far slower, and a surface far faster. The rates aren't checked against measurements, and an error of 10 kJ/mol changes one 8-fold at 300 °C. The methods share their entropies, whose error can be tenfold too, and isn't in the spread.", "200 °C": {"log10_of_the_rate_per_s": {"ωB97M-V": -15.7, "PBE0-D3(BJ)": -14.8, "r²SCAN-D4": -15.2, "ωB97M(2)": -15.9, "CCSD(T)": -15.9}, "spread_across_methods_in_powers_of_ten": 1.1, "in_ωB97M-V": {"set_by": "the products' parting", "ΔH_kJ_per_mol": 289, "log10_of_the_prefactor_of_exp(−ΔH/RT)_per_s": 16.2}}, "300 °C": {"log10_of_the_rate_per_s": {"ωB97M-V": -10.2, "PBE0-D3(BJ)": -9.4, "r²SCAN-D4": -9.8, "ωB97M(2)": -10.4, "CCSD(T)": -10.3}, "spread_across_methods_in_powers_of_ten": 0.9, "in_ωB97M-V": {"set_by": "the products' parting", "ΔH_kJ_per_mol": 290, "log10_of_the_prefactor_of_exp(−ΔH/RT)_per_s": 16.3}}, "400 °C": {"log10_of_the_rate_per_s": {"ωB97M-V": -6.3, "PBE0-D3(BJ)": -5.6, "r²SCAN-D4": -5.9, "ωB97M(2)": -6.4, "CCSD(T)": -6.4}, "spread_across_methods_in_powers_of_ten": 0.8, "in_ωB97M-V": {"set_by": "the products' parting", "ΔH_kJ_per_mol": 292, "log10_of_the_prefactor_of_exp(−ΔH/RT)_per_s": 16.4}}}, "species": [{"species": "GeH2", "name": "germylene", "formula": "H2Ge", "spin": "singlet", "spins_tried": ["singlet", "triplet"], "starts_relaxed": {"by the learned potential": 18, "by DFT, until clearly higher": 6}, "in_PBE0-D3(BJ)": {"bonds_to_the_centre": [{"ligand": "H", "count": 2, "distances_Å": {"Ge–H": 1.589}, "bond_order": 0.99, "relaxed_force_constant_N_per_m": 214, "ligand's_intrinsic_charge_e": -0.1}], "angles_degrees": {"H–Ge–H": [91]}, "centre's_charge_e": {"intrinsic": 0.2, "Bader": 0.81}, "dipole_moment_D": 0.24, "highest_filled_level_eV": -6.96, "orbital_gap_eV": 3.93, "zero_point_energy_kJ_per_mol": 28.4, "entropy_at_298_K_J_per_mol_K": 220, "strongest_harmonic_infrared_bands_[cm⁻¹,km/mol]": [[932, 56], [1906, 318], [1917, 357]], "atoms_Å": "Ge 0.000 0.000 0.000; H 1.074 0.072 -1.170; H 0.936 -0.985 0.825"}}, {"species": "GeH", "name": "germanium monohydride", "formula": "HGe", "spin": "doublet", "⟨S²⟩_in_ωB97M-V": 0.753, "spins_tried": ["doublet", "quartet"], "starts_relaxed": {"by the learned potential": 18, "by DFT, until clearly higher": 2}, "in_PBE0-D3(BJ)": {"bonds_to_the_centre": [{"ligand": "H", "count": 1, "distances_Å": {"Ge–H": 1.597}, "bond_order": 0.99, "relaxed_force_constant_N_per_m": 208, "ligand's_intrinsic_charge_e": -0.1}], "centre's_charge_e": {"intrinsic": 0.1, "Bader": 0.42}, "centre's_intrinsic_spin_population": 1.02, "dipole_moment_D": 0.19, "highest_filled_level_eV": -5.31, "orbital_gap_eV": 2.12, "zero_point_energy_kJ_per_mol": 11.3, "entropy_at_298_K_J_per_mol_K": 206, "strongest_harmonic_infrared_bands_[cm⁻¹,km/mol]": [[1886, 361]], "atoms_Å": "Ge 0.000 0.000 0.000; H 1.205 -0.323 -0.996"}}, {"species": "H", "name": "hydrogen atom", "formula": "H", "smiles": "[H]", "spin": "doublet", "⟨S²⟩_in_ωB97M-V": 0.75}], "run_times": ["search over shapes, conformers and spins, with the learned potential OrbMol-v2, 2 runs (2 to 3 atoms): 10 to 16 s each on 4 vCPUs (AMD EPYC).", "PBE0-D3(BJ) relaxations and vibrations, in the DFT code, 3 runs (1 to 3 atoms): 4 to 26 s each on 4 vCPUs (AMD EPYC, Intel Xeon).", "single points in four functionals, with PBE0's charges and bond orders, in the DFT code, 3 runs (1 to 3 atoms): 7 to 16 s each on 4 vCPUs (AMD EPYC, Intel Xeon).", "CCSD(T) in a triple-zeta basis, and MP2 in a quadruple-zeta one, in the DFT code, 3 runs (1 to 3 atoms): 2 to 5 s each on 4 vCPUs (AMD EPYC).", "PBE0-D3(BJ) single points of the two unrelaxed fragments, in the DFT code (2 atoms): 3 s on 4 vCPUs (AMD EPYC)."]}